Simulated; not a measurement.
{"material": "amorphous As₁₄Sn₁₁Te₇₅", "nominal_atomic_percent": {"As": 14.0, "Sn": 11.0, "Te": 75.0}, "how_its_cells_were_made": "A learned potential (a NEP) cooled 6 melts of about 100 atoms (starting temperature 1200 K) at 0.7 K/ps, under 0.3 GPa, and another, PET-MAD, annealed them. VASP, in r²SCAN+rVV10 without spin, then relaxed each glass's atoms and volume at 0 K. The melts were cooled under a load, which was chosen to bring six trial glasses near their measured densities. So fast a quench leaves more disorder than a real glass has, and the composition may really crystallise or unmix.", "cell": "Number 2 of 6. One cell's values scatter about the glass's.", "atoms_in_the_cell": {"As": 14, "Sn": 11, "Te": 75}, "structure": {"method": "A learned potential's quench, last relaxed in r²SCAN+rVV10 by our DFT code.", "cubic_cell_side_angstrom": 15.159, "positions_angstrom": {"As": [[10.53, 0.73, 3.05], [2.42, 2.74, 11.41], [0.68, 9.79, 9.09], [11.91, 12.52, 0.61], [6.34, 14.72, 0.43], [10.67, 6.79, 12.1], [0.63, 7.13, 2.99], [7.8, 6.53, 5.14], [10.89, 9.73, 6.49], [6.04, 14.16, 2.86], [11.96, 10.96, 9.87], [10.97, 3.09, 7.78], [12.34, 14.68, 4.25], [13.6, 10.76, 3.9]], "Sn": [[7.92, 1.59, 6.6], [10.24, 4.59, 1.93], [2.47, 10.79, 0.21], [4.82, 9.31, 12.33], [14.76, 3.38, 2.93], [5.26, 4.81, 10.84], [14.27, 9.2, 13.1], [7.95, 9.96, 9.67], [14.2, 4.89, 12.94], [5.66, 0.13, 10.48], [1.17, 5.7, 9.72]], "Te": [[1.7, 8.41, 14.14], [12.85, 0.24, 8.01], [4.65, 11.78, 13.97], [11.07, 7.42, 3.15], [1.54, 0.95, 5.08], [9.82, 12.47, 9.63], [0.52, 1.31, 7.71], [8.32, 8.03, 3.02], [13.96, 10.87, 0.6], [13.4, 7.06, 15.09], [2.12, 11.52, 7.74], [6.26, 2.15, 1.03], [6.66, 14.44, 7.93], [2.38, 7.33, 5.03], [0.69, 11.25, 11.42], [8.6, 2.98, 12.38], [2.58, 10.6, 3.0], [8.67, 14.76, 4.53], [3.66, 4.77, 5.48], [0.62, 12.81, 14.66], [14.13, 1.25, 12.93], [2.88, 14.64, 10.82], [13.82, 5.84, 4.24], [9.35, 5.08, 8.52], [2.32, 5.27, 12.37], [7.48, 4.2, 3.86], [4.99, 5.09, 2.78], [10.34, 10.39, 0.55], [6.08, 12.08, 5.62], [14.89, 12.87, 7.4], [11.45, 10.43, 12.46], [4.17, 8.23, 2.87], [14.14, 14.76, 2.34], [5.43, 11.47, 10.08], [13.99, 7.31, 10.99], [12.91, 3.75, 0.66], [5.81, 5.68, 15.12], [6.91, 13.12, 11.82], [1.54, 5.17, 1.57], [9.11, 2.36, 15.15], [12.11, 13.04, 13.12], [12.97, 4.75, 8.27], [7.44, 9.87, 6.59], [5.79, 2.14, 12.52], [10.76, 8.69, 8.9], [6.42, 7.36, 9.18], [11.17, 1.43, 9.85], [3.83, 15.09, 6.42], [4.85, 8.97, 7.54], [13.5, 9.46, 6.24], [1.42, 1.66, 14.5], [2.7, 8.25, 9.67], [10.67, 6.97, 14.72], [8.02, 6.45, 12.24], [3.44, 1.69, 1.84], [15.08, 2.65, 10.58], [7.95, 11.68, 15.08], [7.45, 3.26, 9.39], [5.31, 2.09, 5.33], [11.37, 4.32, 11.76], [6.77, 11.66, 2.79], [14.85, 3.83, 6.48], [3.39, 3.53, 9.01], [3.39, 14.08, 2.07], [14.24, 13.27, 10.28], [10.34, 6.29, 5.76], [7.85, 9.22, 12.71], [8.9, 14.57, 15.03], [0.16, 12.72, 4.36], [5.78, 8.42, 0.18], [11.33, 12.22, 3.82], [10.55, 12.39, 6.86], [12.53, 0.97, 0.36], [3.02, 14.53, 13.64], [11.08, 2.98, 4.29]]}}, "density": {"method": "The volume that VASP's r²SCAN+rVV10 gave after the learned potential's quench.", "known_error": "It was about 4% under the measured density in 32 chalcogenide glasses and films.", "g_per_cm3": 5.68}, "thermal_conductivity": {"method": "Calculated by the harmonic theory of Allen and Feldman, in r²SCAN+rVV10 without spin, by our plane-wave PAW DFT code. That relaxed the cell's atoms again at its volume, to 0.003 eV/Å, and found its force constants by perturbation theory, at 300 eV and Γ. They were interpolated to 4×4×4 wavevectors. The long-ranged forces of the Born charges are left out in this cell, where the filled and empty levels at that k-point, which may be a defect's, lie within 0.5 eV, and the levels there are smeared by 0.05 eV. A mode's diffusivity sums its couplings to the others by the heat flux, and we gave that sum's delta function a Gaussian's standard deviation of 0.26 meV, which is four spacings of the lower half of the modes. The modes have Bose–Einstein statistics, and the structure is frozen at every temperature. Anharmonicity, the long free paths of sound waves, any electrons' heat and a film's interfaces are left out.", "known_error": "It usually reads low, and it failed its check on changes. For about 35 chalcogenide glasses and films at room temperature, it gave a median of about 0.75 of the measured value, and 0.6 to 1.15 for eight in ten. Most bulk selenides read about 0.7, as did Ge₂Sb₂Te₅, the best-measured film, while one laboratory's films and two Te-rich glasses mostly read high. It followed the changes among bulk Ge–Ga–Se glasses, but among like tellurides it did worse than assuming none. Other temperatures are unchecked, and many such glasses soften or crystallise below 600 K.", "cautions": ["Some of these results are doubtful; see the notes after them."], "at_300_k_w_per_m_k": 0.15, "along_x_y_and_z_at_300_k_w_per_m_k": [0.156, 0.139, 0.153], "by_temperature_w_per_m_k": {"100 K": 0.142, "150 K": 0.147, "200 K": 0.148, "250 K": 0.149, "300 K": 0.15, "400 K": 0.15, "500 K": 0.15, "600 K": 0.15}, "notes_on_the_results": {"cautions": ["In this cell, some interpolated modes away from Γ are imaginary, and are left out."]}}, "run_times": ["r²SCAN+rVV10 relaxation, perturbation theory and Allen–Feldman sums in our DFT code (100 atoms): 3,295 s on 16 vCPUs (AMD EPYC)."]}